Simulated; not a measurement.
{"formula": "ScInSnI6", "space_group": "P312", "property": "electric field gradients and quadrupole couplings", "method": {"name": "r²SCAN+rVV10", "program": "dft", "known_error": "In our tests on 74 crystals, 83 quadrupole couplings of various elements lay typically 10% from the measured ones, and within 25% four times in five, though small ones can be far off."}, "notes": ["The gradients are for atoms at rest. Vzz is the tensor's principal value of largest size. A coupling is the size of eQVzz/h, for the isotope's tabulated quadrupole moment Q (Stone, IAEA, INDC(NDS)-0833, 2021).", "Spin–orbit coupling is left out, which can move the gradients at and beside In, Sn and I. In our tests it moved some heavy elements' by next to nothing, and Bi's in Bi₂Se₃ by over half.", "The remaining notes are on the crystal's structure and ground state.", "The gap of a halide in r²SCAN+rVV10 is typically 25 to 35% too narrow, by our tests.", "With spin–orbit coupling a gap in r²SCAN+rVV10 is usually too narrow, so it needn't be nearer the real one than the gap without."], "values": {"sites": {"Sc": {"Vzz_1e21_V_per_m2": -0.21, "asymmetry": 0.0, "isotope": "45Sc", "quadrupole_coupling_size_MHz": 1.1, "highest_NQR_line_MHz": 0.235}, "In": {"Vzz_1e21_V_per_m2": -0.093, "asymmetry": 0.0, "isotope": "115In", "quadrupole_coupling_size_MHz": 1.73, "highest_NQR_line_MHz": 0.288}, "Sn": {"Vzz_1e21_V_per_m2": 0.33, "asymmetry": 0.0}, "I": {"Vzz_1e21_V_per_m2": -24.6, "asymmetry": 0.12, "Vzz_axis": "at 84° to its shortest bond (to Sc)", "isotope": "127I", "quadrupole_coupling_size_MHz": 409, "highest_NQR_line_MHz": 122}}}, "structure": {"cell": {"a": 7.764, "c": 7.182}, "sites": [["Sc", "1a", 0, 0, 0], ["In", "1d", "1/3", "2/3", 0.5], ["Sn", "1e", "2/3", "1/3", 0], ["I", "6l", 0.3093, 0.0162, 0.2378]], "relaxed_in": "r²SCAN+rVV10", "starting_structure": "a calculated one from the Alexandria database"}, "ground_state": {"method": "r²SCAN+rVV10", "program": "dft", "energy_above_hull_meV_per_atom": 40, "magnetic_order": "none"}, "notes_on_the_results": {"notes": ["Among the atoms of I, Vzz lies along 6 different directions.", "By Löwdin's projections, I's p orbital along the axis of Vzz holds 1.89 electrons, and the two across it 1.70 each on average. These counts move charge from anions to cations, so they compare only between sites with like neighbours, and to about 0.03 electron. In our tests an imbalance of under 0.2 electron followed the gradient poorly."]}, "run_times": {"this_property": ["r²SCAN+rVV10 single point with electric field gradients (9 atoms, 150 k-points): 53 s on 4 vCPUs (Intel Xeon).", "r²SCAN+rVV10 single point (9 atoms, 150 k-points): 84 s on 4 vCPUs (Intel Xeon).", "Together these used 9.1 vCPU-minutes."]}}